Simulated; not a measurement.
{"formula": "NpTe3", "space_group": "Cmcm", "property": "a calculation that gave no result", "of": {"calculation": "a Mössbauer calculation", "settings": {"element": "Np"}}, "method": {"name": "a Mössbauer calculation, for the crystal as relaxed in r²SCAN+rVV10", "program": "dft"}, "notes": ["The remaining notes are on the crystal's structure and ground state.", "A partly filled 5f shell has several states in r²SCAN, and a calculation can end in one that is up to 0.1 eV per atom above the lowest, with another gap and another ranking of the magnetic orders. In our tests, r²SCAN's volumes for metals with moments on uranium, plutonium or americium ran from 6% too small to 15% too large.", "The ground state's moments on neptunium are the spins alone, without the orbital moments that spin–orbit coupling brings. The real moments on neptunium, and their order, may be quite different, and in many such metals they vanish.", "DFT can miss strong correlation in the 5f bands of neptunium, so the real states at the Fermi level may be quite different.", "r²SCAN+rVV10 can give a metal moments that are too large, or that the real one lacks, and can choose the wrong order."], "caution": "The crystal's structure or ground state is in some doubt; see the notes after the results.", "structure": {"cell": {"a": 4.352, "b": 25.942, "c": 4.372}, "sites": [["Np", "4c", 0, 0.1695, 0.25], ["Te", "4c", 0, 0.2956, 0.25], ["Te", "4c", 0, 0.5718, 0.25], ["Te", "4c", 0, 0.9271, 0.25]], "relaxed_in": "r²SCAN+rVV10", "starting_structure": "a calculated one from the Materials Project"}, "ground_state": {"method": "r²SCAN+rVV10", "program": "dft", "energy_above_hull_meV_per_atom": 0, "magnetic_order": "antiferromagnetic", "kind_of_order_is_decided_in_this_method": false}, "notes_on_the_results": {"notes": ["It was stopped before it finished.", "The remaining notes are on the crystal's structure and ground state.", "Spin–orbit coupling takes the ground state's density of states at the Fermi level from 0.28 to 0.36 per eV per atom.", "Its orders lie further apart than couplings of spins could put them, mostly by their fillings of the 5f orbitals, so the order is in doubt."]}, "run_times": {"this_calculation": ["r²SCAN+rVV10 single point with electric field gradients, with its SCF unconverged, 4 runs (16 atoms, spin-polarised, 800 eV cutoff): from 11 min (192 k-points) to 3.7 h (432 k-points) on 32 vCPUs (AMD EPYC), summing to 6.0 h.", "r²SCAN+rVV10 single point with electric field gradients (16 atoms, 192 k-points, spin-polarised, 800 eV cutoff): 80 min on 32 vCPUs (Intel Xeon).", "r²SCAN+rVV10 single point with electric field gradients, out of memory (16 atoms, 432 k-points, spin-polarised, 800 eV cutoff): 4 s on 32 vCPUs (AMD EPYC).", "Together these used 235 vCPU-hours."]}}